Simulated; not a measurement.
{"formula": "MgIn5Se8", "space_group": "F-43m", "property": "Bader charges", "method": {"name": "r²SCAN+rVV10, with Bader's analysis of the density", "program": "our DFT code", "known_error": "In our tests on over 100 crystals, our DFT code's and VASP's mean charges of an element differed by 0.01 e in the median, and by about 0.3 e at most, in perchlorates, where our DFT code's match a calculation with all the electrons."}, "notes": ["Sites are numbered by element in the order of the structure's list, and are given only where an element's atoms differ by 0.05 e or more.", "A Bader charge is not an oxidation state: in a salt it's usually smaller, and in an alloy it also counts how the atoms share the space.", "Our own script averages the atoms' charges, and gives any maximum of the density on a bond between two like atoms of a non-metal or metalloid to those atoms.", "Electrons between the atoms, as in an electride, count as an atom's unless the density has a maximum there."], "structure": {"cell": {"a": 11.39}, "sites": [["Mg", "4a", 0, 0, 0], ["In", "4c", 0.25, 0.25, 0.25], ["In", "16e", 0.6275, 0.6275, 0.6275], ["Se", "16e", 0.3836, 0.3836, 0.3836], ["Se", "16e", 0.8688, 0.8688, 0.8688]], "relaxed_in": "r²SCAN+rVV10", "starting_structure": "a calculated one from the Alexandria database"}, "values": {"mean_charges_e": {"Mg": 1.65, "In": 1.19, "Se": -0.95}, "charges_of_unlike_sites_e": {"In1": 1.04, "In2": 1.22, "Se1": -0.84, "Se2": -1.06}, "mean_basin_volumes_Å3": {"Mg": 7.2, "In": 18.4, "Se": 33.8}}, "ground_state": {"method": "r²SCAN+rVV10", "program": "our DFT code", "energy_above_hull_meV_per_atom": 32, "magnetic_order": "none"}, "notes_on_the_results": {"notes": ["The remaining notes are on the crystal's structure and ground state.", "The ground state's Fermi level lies about 1.7 eV above a gap of about 0.3 eV, with 1 electron between them for every 14 atoms."]}, "run_times": {"this_property": ["Our DFT code, r²SCAN+rVV10 single point with Bader charges (14 atoms, 6×6×6 k-mesh): 45 s on 4 vCPUs (Intel Xeon)."]}}